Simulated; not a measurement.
{"formula": "Ba4YCuW2O12", "space_group": "P4/mmm", "property": "Seebeck coefficient against doping and temperature", "of": {"carriers": "holes"}, "method": {"name": "Boltzmann equation at a constant relaxation time, on HSE06's bands with spin–orbit coupling, as our own script fitted them to its levels and r²SCAN's", "program": "The DFT code and BoltzTraP2 26.3.1", "known_error": "In our tests on five undoped semimetals at 300 K, it had the wrong sign in two, and missed the measured coefficients by 8 to 79 μV/K, while it gave another, Fe₂VAl, a false gap of about 1 eV. In later tests with the DFT code on ScAs and WSi₂, whose bands overlap by over 1 eV, it had the right signs, and missed their small coefficients by up to 7 μV/K. In our tests on 16 doped crystals with gaps under 1 eV in r²SCAN, it missed 66 measured coefficients by 20 μV/K in the median, and nine in ten by under 70. Our checks add no k-points between the lines that a note describes, so a value can occasionally be off by several times what they show, above all where many bands cross near an edge, as in a supercell."}, "notes": ["Each mass is that of one parabolic band with as many holes and the same conductivity or Seebeck coefficient.", "The values without an axis are for grains of all orientations side by side.", "While one sign of carrier conducts, the coefficient depends on how the relaxation time changes with energy, and not on its length. The second set of values has scattering in proportion to the density of states, which in doped crystals missed measurements by more, nearly always falling short, and sometimes had the wrong sign.", "The highest power factor is sought among the dopings of 10¹⁷ to 10²¹ per cm³ that give the coefficient the carriers' own sign, and leave the Fermi level within 0.5 eV of the gap.", "Doping only moves the Fermi level in the static crystal's bands, which is crude at 10²¹ per cm³. Phonon drag and polarons are left out, and whether the crystal can be so doped or so heated isn't calculated.", "The remaining notes are on the crystal's structure and ground state.", "r²SCAN binds monovalent Cu in oxides too weakly against divalent Cu and the metal, by about 0.1 eV for each Cu atom in our test against measurement. So it makes Cu₂O unstable against CuO and Cu, though the real one is stable.", "r²SCAN puts Cu's and Ag's filled d levels too high, so such a compound's gap is typically 0.8 to 1.5 eV too narrow, and can close."], "caution": "Some of these results are doubtful; see the notes after them.", "structure": {"cell": {"a": 5.876, "c": 8.365}, "sites": [["Ba", "4i", 0, 0.5, 0.2659], ["Y", "1a", 0, 0, 0], ["Cu", "1d", 0.5, 0.5, 0.5], ["W", "1b", 0, 0, 0.5], ["W", "1c", 0.5, 0.5, 0], ["O", "2g", 0, 0, 0.2661], ["O", "2h", 0.5, 0.5, 0.2272], ["O", "4j", 0.2666, 0.2666, 0], ["O", "4k", 0.2304, 0.2304, 0.5]], "relaxed_in": "r²SCAN", "starting_structure": "a calculated one from the Materials Project"}, "values": {"net_doping_per_cm3": [1e+18, 1e+19, 1e+20, 1e+21], "seebeck_coefficient_microvolt_per_K": {"300 K": [671, 473, 278, 106], "600 K": [746, 547, 350, 156], "900 K": [753, 578, 380, 182]}, "seebeck_coefficient_with_scattering_by_density_of_states_microvolt_per_K": {"300 K": [626, 428, 232, 80], "600 K": [713, 515, 318, 135], "900 K": [584, 556, 360, 167]}, "seebeck_coefficient_by_axis_microvolt_per_K": {"a": {"300 K": [659, 461, 266, 95], "600 K": [734, 535, 338, 146], "900 K": [737, 568, 370, 172]}, "c": {"300 K": [805, 606, 399, 154], "600 K": [804, 606, 406, 193], "900 K": [815, 617, 418, 212]}}, "conductivity_over_relaxation_time_1e18_per_ohm_m_s": {"300 K": [0.019, 0.19, 1.9, 16], "600 K": [0.016, 0.16, 1.6, 14], "900 K": [0.014, 0.14, 1.3, 12]}, "conductivity_over_relaxation_time_by_axis_1e18_per_ohm_m_s": {"a": {"300 K": [0.026, 0.26, 2.5, 20], "600 K": [0.02, 0.2, 1.9, 17], "900 K": [0.016, 0.16, 1.6, 14]}, "c": {"300 K": [0.0047, 0.047, 0.52, 9.1], "600 K": [0.0082, 0.082, 0.83, 9.4], "900 K": [0.0088, 0.087, 0.88, 9.0]}}, "undoped_seebeck_coefficient_microvolt_per_K": {"900 K": -358}, "undoped_seebeck_coefficient_with_scattering_by_density_of_states_microvolt_per_K": {"900 K": -758}, "undoped_seebeck_coefficient_by_axis_microvolt_per_K": {"a": {"900 K": -441}, "c": {"900 K": 1004}}, "undoped_conductivity_over_relaxation_time_1e18_per_ohm_m_s": {"900 K": 0.0035}, "undoped_conductivity_over_relaxation_time_by_axis_1e18_per_ohm_m_s": {"a": {"900 K": 0.0049}, "c": {"900 K": 0.0006}}, "undoped_carriers_of_each_sign_per_cm3": {"900 K": 6.8e+16}, "fermi_level_below_the_valence_band_top_eV": {"300 K": [-0.14, -0.08, -0.02, 0.07], "600 K": [-0.34, -0.22, -0.1, 0.05], "900 K": [-0.55, -0.37, -0.19, 0.01]}, "conductivity_mass_in_electron_masses": {"300 K": [1.5, 1.5, 1.5, 1.7], "600 K": [1.8, 1.8, 1.8, 2.0], "900 K": [2.1, 2.1, 2.1, 2.3]}, "seebeck_mass_in_electron_masses": {"300 K": [4.0, 4.0, 4.0, 3.9], "600 K": [3.5, 3.5, 3.5, 3.2], "900 K": [3.0, 3.0, 3.0, 2.7]}, "highest_power_factor_over_relaxation_time_1e10_W_per_m_K2_s": {"300 K": 21, "600 K": 36, "900 K": 41}, "doping_at_that_power_factor_per_cm3": {"300 K": 5e+20, "600 K": 8e+20, "900 K": 9e+20}, "seebeck_coefficient_at_that_power_factor_microvolt_per_K": {"300 K": 154, "600 K": 178, "900 K": 188}, "gap_of_these_bands_eV": 1.37}, "ground_state": {"method": "r²SCAN", "program": "dft", "energy_above_hull_meV_per_atom": 39, "magnetic_order": "none"}, "notes_on_the_results": {"notes": ["The bands are r²SCAN's, corrected by a fit to HSE06's own levels at 36 k-points. Near the edges the fit misses a point that is left out of it by about 2 meV, on average.", "The bands have a gap of 1.37 eV, against a gap of 0.12 eV in r²SCAN with spin–orbit coupling.", "Within 0.3 eV of their top, the valence bands have maxima at R (2 valleys) and at R (2 valleys, 0.07 eV lower). Valleys with a barrier of under 15 meV between them count as one. Where two bands cross, the interpolation can make the crossing look like a valley.", "The sums count the calculated bands' states within 1.2 eV of the band edges, with BoltzTraP2's limit on the Fermi function's argument (fd._FD_XMAX) set to 60. For the second set, our script finds the mean squared velocity at each energy in bins of 0.005 meV, on up to eight randomly shifted k-meshes.", "BoltzTraP2 interpolated the bands from 290 k-points that symmetry leaves distinct, and misses further points near the edges by about 1 meV. The crystal's lattice planes lie up to 8.4 Å apart, so each k-point near a band edge was put on a line of 12 across the zone, at right angles to those planes. As a check, the sums were repeated with lines of half as many, and with a Fourier series that is smoother from one line to the next, each time with other random shifts. That changes the given tables of Seebeck coefficients and conductivities by 1% or less, with a coefficient's size taken as at least 86 μV/K and at most 500.", "The undoped crystal's own electrons and holes change the coefficient by 10 μV/K or more up to 10¹⁸ per cm³ at 900 K, and the second set's often at heavier doping and lower temperature too. Those values hang on the gap, and on giving electrons and holes the same relaxation time.", "The undoped values hang on the gap, and the coefficient above all on the assumption that electrons and holes have the same relaxation time. At 900 K they hold only for a perfect crystal, since a real one's defects can outnumber so few carriers. At 300 and 600 K so few carriers cross the gap that they aren't given."]}, "run_times": {"this_property": ["r²SCAN+SOC single point with band energies, 5 runs (20 atoms, 64 k-points): from 12 s (bands at 6 k-points) to 1.7 min (bands at 61 k-points) on 16 vCPUs, summing to 3.2 min.", "Gaussian-process model of a hybrid's correction to the bands, 3 runs: 1 to 2 s each on 4 vCPUs (AMD EPYC), summing to 4 s.", "HSE06+SOC single point with band energies, 3 runs (20 atoms, 18 k-points, light settings): from 1.7 min (bands at 9 k-points) to 1.8 min (bands at 12 k-points) on 32 vCPUs (Intel Xeon), summing to 5.3 min.", "r²SCAN+SOC single point with band energies, 2 runs (20 atoms, 64 k-points, bands at 69 k-points): 47 s to 2.0 min each on 16 vCPUs (Intel Xeon).", "BoltzTraP2, band interpolation and Boltzmann transport, 3 runs (20 atoms, 9 bands): from 13 s (178 irreducible k-points) to 15 s (290 irreducible k-points) on 4 vCPUs (AMD EPYC), summing to 41 s.", "BoltzTraP2, band interpolation and search for valleys (20 atoms, 9 bands, 158 irreducible k-points): 3 s on 4 vCPUs (AMD EPYC).", "Together these used 4.5 vCPU-hours."]}}